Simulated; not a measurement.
{"formula": "SrCa2(PO4)2", "space_group": "R-3m", "property": "band gap under pressure", "method": {"name": "r²SCAN, from cells of slightly less and more volume with the shape and atoms relaxed, at 0 K", "program": "dft", "known_error": "In our tests of r²SCAN on nine mostly stiff crystals without moments, the gap's dE/d ln V was on average 1.0 eV from the measured one and its dE/dP 7 meV per GPa, though a soft crystal's error per GPa can be many times that."}, "notes": ["The remaining notes are on the crystal's structure and ground state.", "The gap in r²SCAN is typically 20 to 30% too narrow, by our tests."], "values": {"gap_slope_with_pressure_meV_per_GPa": 33.8, "gap_slope_with_log_volume_eV": -3.57, "least_direct_gap_slope_with_log_volume_eV": -3.57, "hydrostatic_bulk_modulus_GPa": 106}, "structure": {"cell": {"a": 5.281, "c": 19.035}, "sites": [["Sr", "3a", 0, 0, 0], ["Ca", "6c", 0, 0, 0.2051], ["P", "6c", 0, 0, 0.408], ["O", "6c", 0, 0, 0.3272], ["O", "18h", 0.1587, 0.8413, 0.5643]], "relaxed_in": "r²SCAN", "starting_structure": "a calculated one, made by putting other elements into a structure from the Materials Project or the Crystallography Open Database and relaxing it with the learned potential PET-OMat"}, "ground_state": {"method": "r²SCAN", "program": "dft", "energy_above_hull_meV_per_atom": 21, "band_gap_eV": 6.13, "magnetic_order": "none"}, "notes_on_the_results": {"notes": ["With 2% less and more volume (steps of 0.02 in ln V), and the shape and atoms relaxed, the pressure changes by +2.23 and −2.00 GPa, which is a bulk modulus of 106 GPa. Each 1% of volume changes a by 0.37% and c by 0.26%.", "The r²SCAN gap changes by +71 meV when squeezed and by −72 meV when stretched, so dE/d ln V is −3.57 eV and dE/dP is 33.8 meV per GPa.", "The gap stays direct, so the least direct gap has nearly the same slope."]}, "run_times": {"this_property": ["r²SCAN relaxation in a fixed cell, 5 runs (13 atoms, 245 k-points): from 6 s (3 steps) to 10 s (6 steps) on 16 vCPUs (AMD EPYC), summing to 41 s.", "r²SCAN single point with band energies, 3 runs (13 atoms, 108 k-points, bands at 41 k-points): 7 to 11 s each on 4 vCPUs (AMD EPYC), summing to 29 s.", "Together these used 13 vCPU-minutes."]}}